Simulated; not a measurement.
{"formula": "In2H2Te2SO11", "space_group": "C2/c", "property": "spin–orbit splittings at the band edges", "method": {"name": "r²SCAN with spin–orbit coupling", "program": "dft", "known_error": "In our tests on 11 semiconductors with no atom heavier than tellurium, r²SCAN's split-off energies were typically 5% under the measured ones (in Carrier and Wei, arXiv:cond-mat/0403409), while its gaps are usually too narrow, and its spin splittings have had only one test against measurement (Sakano et al., arXiv:1205.3005)."}, "notes": ["The bands, and so the gap, were made self-consistent with spin–orbit coupling, with no atom moved.", "The crystal has an inversion, which with time reversal keeps every level twofold, so no band's spins are split.", "Coordinates of k are in the reciprocal axes of the conventional cell.", "The remaining notes are on the crystal's structure and ground state.", "The gap in r²SCAN+rVV10 is typically 20 to 30% too narrow, by our tests."], "values": {"r²SCAN_gap_without_the_coupling_eV": 4.21, "r²SCAN_gap_with_the_coupling_eV": 4.18, "valence_top_at": "Γ", "conduction_bottom_at": "zone-boundary point k = (1, 0, 0)", "valence_spin_splitting_meV": 0, "valence_spin_splitting_coefficient_α_eV_Å": 0, "conduction_spin_splitting_meV": 0, "conduction_spin_splitting_coefficient_α_eV_Å": 0}, "structure": {"cell": {"a": 17.527, "b": 6.757, "c": 16.488, "beta": 108}, "sites": [["In", "8f", 0.1736, 0.2266, 0.0423], ["In", "8f", 0.2161, 0.0679, 0.272], ["H", "8f", 0.0155, 0.4191, 0.1457], ["H", "8f", 0.0872, 0.0668, 0.1337], ["Te", "8f", 0.0853, 0.3766, 0.5659], ["Te", "8f", 0.1364, 0.416, 0.8185], ["S", "8f", 0.0797, 0.0758, 0.3878], ["O", "8f", 0.008, 0.0349, 0.8865], ["O", "8f", 0.0581, 0.4772, 0.6628], ["O", "8f", 0.0598, 0.387, 0.0012], ["O", "8f", 0.0647, 0.2928, 0.3837], ["O", "8f", 0.1076, 0.0132, 0.3156], ["O", "8f", 0.1449, 0.0431, 0.4699], ["O", "8f", 0.1443, 0.0911, 0.1436], ["O", "8f", 0.1929, 0.483, 0.6068], ["O", "8f", 0.1941, 0.2527, 0.7637], ["O", "8f", 0.1998, 0.3767, 0.303], ["O", "8f", 0.2031, 0.3458, 0.9309]], "relaxed_in": "r²SCAN+rVV10", "starting_structure": "a measured one from the Crystallography Open Database"}, "ground_state": {"method": "r²SCAN+rVV10", "program": "dft", "energy_above_hull_meV_per_atom": 0, "magnetic_order": "none"}, "notes_on_the_results": {"notes": ["Without the coupling, neither edge is a threefold level that lies clear of the other bands, so no split-off energy is given."]}, "run_times": {"this_property": ["r²SCAN single point, 2 runs (72 atoms): 12 s (15 k-points) and 16 s (48 k-points) on 16 vCPUs.", "r²SCAN single point with band energies, 3 runs (72 atoms, 15 k-points): from 29 s (bands at 38 k-points) to 43 s (bands at 29 k-points) on 16 vCPUs (Intel Xeon), summing to 1.8 min.", "r²SCAN+SOC single point with band energies (72 atoms, 15 k-points, with a search for the band edges over many further k-points): 1.8 min on 16 vCPUs (Intel Xeon).", "Together these used 64 vCPU-minutes."]}}